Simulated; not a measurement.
{"formula": "Tl3PbBr5", "space_group": "P2_12_12_1", "property": "effective masses", "method": {"name": "r²SCAN+rVV10 without spin–orbit coupling or phonons, as the bare bands' conductivity masses, averaged over each edge's carriers at 300 K", "program": "The DFT code and BoltzTraP2 26.3.1", "known_error": "Without spin–orbit coupling, masses in compounds of Tl, Pb, Bi, Po or At can be far off, and in our tests on two lead chalcogenides were about four times the measured ones or more."}, "notes": ["A carrier's mass is the harmonic mean over directions.", "The distance to the next band is the least at one k-point, among the states within 0.1 eV of the edge.", "Spin–orbit coupling on its heavy atoms can change the masses markedly.", "Coordinates of k are in the reciprocal axes of the conventional cell.", "The remaining notes are on the crystal's structure and ground state.", "Without spin–orbit coupling, the gap in r²SCAN+rVV10 of a halide of Tl or Pb is typically about 10% too narrow.", "With spin–orbit coupling a gap in r²SCAN+rVV10 is usually too narrow, so it needn't be nearer the real one than the gap without."], "caution": "The crystal's structure or ground state is in some doubt; see the notes after the results.", "structure": {"cell": {"a": 8.441, "b": 9.02, "c": 15.251}, "sites": [["Tl", "4a", 0.0618, 0.0926, 0.2878], ["Tl", "4a", 0.0811, 0.1694, 0.9782], ["Tl", "4a", 0.2204, 0.705, 0.054], ["Pb", "4a", 0.0723, 0.5394, 0.7948], ["Br", "4a", 0.0821, 0.9985, 0.521], ["Br", "4a", 0.0816, 0.8518, 0.8665], ["Br", "4a", 0.1031, 0.4445, 0.3897], ["Br", "4a", 0.2287, 0.2107, 0.7756], ["Br", "4a", 0.2381, 0.3416, 0.1505]], "relaxed_in": "r²SCAN+rVV10", "starting_structure": "a measured one from the Crystallography Open Database"}, "values": {"electron_mass_mₑ": 0.89, "electron_masses_by_direction_mₑ": {"along c": 0.81, "along b": 0.85, "along a": 1.0}, "electron_density_of_states_mass_mₑ": 1.8, "effective_density_of_conduction_states_at_300_K_per_cm3": 6.3e+19, "conduction_bottom_at": "near k = (0.36, 0.39, 0)", "distance_to_the_next_conduction_band_eV": 0.0, "hole_mass_mₑ": 2.1, "hole_masses_by_direction_mₑ": {"along b": 1.5, "along a": 2.4, "along c": 2.8}, "hole_density_of_states_mass_mₑ": 4.9, "effective_density_of_valence_states_at_300_K_per_cm3": 2.7e+20, "valence_top_at": "near k = (0.36, 0.39, 0)", "distance_to_the_next_valence_band_eV": 0.0}, "ground_state": {"method": "r²SCAN+rVV10", "program": "dft", "energy_above_hull_meV_per_atom": 0, "magnetic_order": "none"}, "notes_on_the_results": {"notes": ["The remaining notes are on the crystal's structure and ground state.", "The ground state's band edges weren't searched for again with spin–orbit coupling, so its gap with that may be too wide."]}, "run_times": {"this_property": ["r²SCAN+rVV10 single point with band energies, 7 runs (36 atoms, 8 k-points): from 11 s (bands at 2 k-points) to 9.8 min (bands at 320 k-points) on 16 vCPUs (AMD EPYC), summing to 28 min.", "BoltzTraP2, band interpolation and Boltzmann transport (36 atoms, 18 bands, 496 irreducible k-points): 9 s on 4 vCPUs (AMD EPYC).", "Together these used 7.5 vCPU-hours."]}}